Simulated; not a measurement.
{"formula": "MgNi4Al8", "space_group": "I4/mmm", "property": "orbital make-up of the electronic states", "method": {"name": "r²SCAN, with Löwdin's projections of the states", "program": "our DFT code", "known_error": "In our tests on 61 crystals, our DFT code and VASP agreed within 0.05 eV on a centre and 1 point on a share nine times in ten, but another choice of orbitals often changes a share by 10 to 60% of itself, and typically moves a centre by 0.1 eV, or by 0.3 for an early metal's d and 0.7 for a metal's p."}, "notes": ["Our DFT code projects the states on free atoms' orbitals, made orthogonal by Löwdin's method, and our own script averages over energy, so counts and shares are approximate.", "A shell's centre is the mean energy of the middle 80% of its filled states, over all its element's atoms, and its marks are the means around their 10% and 90% points. Its count includes its share of the bonds, so a formally empty shell has one too.", "Energies are from the Fermi level, and states are counted down to −12 eV, or −17 for Al 3p. A shell may have gaps between its marks, so its centre is a mean and needn't be a level. Weight in a distant band can pull a mark far out, and the centre too.", "Densities of states are of both spins, and are converged to about 5%, except beside narrow peaks and in dips. Those at the Fermi level are averaged over about 0.1 eV, so beside a steep edge they take in its tail.", "The rest of the states lies in shells that aren't named, such as most elements' outer s, or in no orbital, as between the atoms. Most metals' empty p shells aren't projected on, so their neighbours' counts and shares take in part of that weight."], "values": {"filled_shells": {"Ni 3d": {"electrons_per_atom": 8.9, "centre_eV": -2.51, "lower_mark_eV": -4.1, "upper_mark_eV": -1.3}, "Al 3p": {"electrons_per_atom": 2.4, "centre_eV": -4.22, "lower_mark_eV": -8.4, "upper_mark_eV": -0.9}}, "states_at_the_fermi_level_per_eV_per_atom": 0.33, "mean_states_per_eV_per_atom_in_ranges_from_the_fermi_level": {"−1.5 to 0 eV": 0.49, "−0.3 to 0 eV": 0.31, "0 to 0.3 eV": 0.31, "0 to 1.5 eV": 0.26}, "shares_at_the_fermi_level_percent": {"Al 3p": 47, "Ni 3d": 32, "the rest": 21}, "states_at_the_fermi_level_per_eV_per_atom_of_its_element": {"Ni 3d": 0.34, "Al 3p": 0.25}}, "structure": {"cell": {"a": 8.449, "c": 5.031}, "sites": [["Mg", "2a", 0, 0, 0], ["Ni", "8f", 0.25, 0.25, 0.25], ["Al", "8i", 0.3401, 0, 0], ["Al", "8j", 0.2782, 0.5, 0]], "relaxed_in": "r²SCAN", "starting_structure": "a calculated one from the Alexandria database"}, "ground_state": {"method": "r²SCAN", "program": "our DFT code", "energy_above_hull_meV_per_atom": 42, "magnetic_order": "none"}, "notes_on_the_results": {"notes": ["Within 1.5 eV of the Fermi level the density of states, per eV and atom and averaged over about 0.1 eV, is highest (1.18) at the lower end of that range. Within 1.5 eV of the Fermi level it is lowest (0.23) at +0.65 eV."]}, "run_times": {"this_property": ["Our DFT code, r²SCAN single point with density of states (13 atoms, 8×8×8 k-mesh, 15×15×15 k-mesh for the density of states): 21 s on 16 vCPUs (AMD EPYC)."]}}